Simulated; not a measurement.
{"formula": "CaZn3Ga2", "space_group": "Immm", "property": "relaxed structure and formation energy", "method": {"name": "r²SCAN", "program": "dft", "known_error": "On alloys and other crystals with few anions or none in our tests, it missed measured formation enthalpies by 0.05 eV per atom and volumes by 1.5% on average. Its competing phases and elements may have used any of our builds. Put on one zero, their energies agreed within 0.13 meV per atom in nine of ten, but about one magnetic run in fifty ended in another state."}, "notes": ["A learned potential took the relaxation's first steps, and DFT finished it. No distortion of lower symmetry was looked for, except any that an order of spins or orbitals brings, so the crystal may be unstable against one.", "The hull is built from a list of measured and predicted phases of these elements, in the same method. Most of those were relaxed by a learned potential and then loosely by DFT, which in a few left the potential's cell as it was.", "The states at the Fermi level are averaged over about 0.1 eV.", "A label such as Zn1 counts that element's sites, in the structure's order.", "The formation energy is relative to fcc Ca, hcp Zn and α-Ga.", "Our list of phases has no other structure of this formula, so none was compared."], "values": {"formation_energy_eV_per_atom": -0.258, "energy_above_hull_meV_per_atom": 101, "cohesive_energy_eV_per_atom": 2.29, "band_gap_eV": 0.0, "states_at_fermi_level_per_eV_per_atom": 0.24, "unenhanced_sommerfeld_coefficient_mJ_per_K2_per_mol_of_atoms": 0.57, "density_g_per_cm3": 5.69, "volume_Å3_per_atom": 18.28, "magnetic_order": "none", "dimensions_of_bonding": 3, "is_polar": false, "nearest_neighbours_Å": {"Zn–Zn": 2.45, "Ga–Ga": 2.49, "Zn–Ga": 2.51, "Ca–Zn": 3.0}, "neighbours": {"Ca": "8 Zn (2 at 3.00, 2 at 3.14 and 4 at 3.20 Å), 6 Ga (4 at 3.09 and 2 at 3.22 Å) and 1 Ca at 3.66 Å", "Zn1": "5 Zn (1 at 2.45 and 4 at 3.14 Å), 4 Ga (2 at 2.53 and 2 at 2.77 Å) and 2 Ca at 3.14 Å", "Zn2": "4 Ga (1 at 2.51, 2 at 2.62 and 1 at 3.03 Å), 5 Zn (1 at 2.94, 2 at 3.14 and 2 at 3.18 Å) and 3 Ca (1 at 3.00 and 2 at 3.20 Å)", "Ga1": "1 Ga at 2.49 Å, 4 Zn (2 at 2.51 and 2 at 2.53 Å) and 4 Ca at 3.09 Å", "Ga2": "8 Zn (4 at 2.62, 2 at 2.77 and 2 at 3.03 Å) and 2 Ca at 3.22 Å"}, "lowest_mixture_of_other_formulas": [{"formula": "CaZn2Ga2", "space_group": "I4/mmm", "share_of_atoms": 0.548, "formation_energy_eV_per_atom": -0.409, "structure_is_from": "Alexandria"}, {"formula": "Ca4Zn51", "space_group": "R-3", "share_of_atoms": 0.262, "formation_energy_eV_per_atom": -0.196, "structure_is_from": "the Materials Project"}, {"formula": "CaZnGa3", "space_group": "I-4m2", "share_of_atoms": 0.191, "formation_energy_eV_per_atom": -0.438, "structure_is_from": "Alexandria"}], "energy_above_that_mixture_meV_per_atom": 101}, "structure": {"cell": {"a": 4.318, "b": 7.569, "c": 13.423}, "sites": [["Ca", "4i", 0, 0, 0.1362], ["Zn", "4g", 0, 0.338, 0], ["Zn", "8l", 0, 0.1943, 0.331], ["Ga", "4h", 0, 0.3353, 0.5], ["Ga", "4j", 0.5, 0, 0.3146]], "relaxed_in": "r²SCAN", "before_relaxation": {"source": "a calculated one from the Alexandria database", "space_group": "Immm", "cell": {"a": 4.389, "b": 7.652, "c": 13.57}, "sites": [["Ca", "4i", 0, 0, 0.1349], ["Zn", "4g", 0, 0.3374, 0], ["Zn", "8l", 0, 0.1971, 0.3292], ["Ga", "4h", 0, 0.3349, 0.5], ["Ga", "4j", 0.5, 0, 0.3124]]}}, "notes_on_the_results": {"notes": ["No lower state came from starting with parallel spins."]}, "run_times": {"relaxation_and_ground_state": ["The learned potential PET-MAD, first guess at the structure, which DFT may not use (12 atoms): 8 s on 4 vCPUs (AMD EPYC).", "r²SCAN single point, 5 runs (12 atoms): from 14 s (144 k-points, light settings) to 33 s (384 k-points) on 4 vCPUs (Intel Xeon), summing to 2.0 min.", "r²SCAN relaxation (12 atoms, 192 k-points, 4 steps): 9 s on 16 vCPUs (Intel Xeon).", "r²SCAN single point with band energies (12 atoms, 243 k-points, bands at 176 k-points): 9 s on 16 vCPUs (AMD EPYC).", "Together these used 13 vCPU-minutes."]}}